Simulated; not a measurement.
{"formula": "TiS3", "space_group": "P2_1/m", "property": "self-trapping of a carrier as a small polaron", "of": {"carrier": "hole"}, "method": {"name": "r²SCAN+rVV10 supercell at one k-point, searched from several distortions in PBEsol, with the carrier's self-interaction avoided by taking its energy from an orbital of the distorted, neutral cell and its forces from a run with a twentieth of it", "program": "VASP 6.6.1, with our DFT code for the permittivities", "known_error": "In 34 cases in oxides and halides, of which only three were free holes, it agreed with measurement on whether a carrier traps itself."}, "caution": "The crystal's structure or ground state is in some doubt; see the notes after the results.", "structure": {"cell": {"a": 4.996, "b": 3.403, "c": 8.818, "beta": 97.44}, "sites": [["Ti", "2e", 0.2155, 0.25, 0.3476], ["S", "2e", 0.0293, 0.25, 0.822], ["S", "2e", 0.6227, 0.25, 0.8254], ["S", "2e", 0.7381, 0.25, 0.4498]], "relaxed_in": "r²SCAN+rVV10", "starting_structure": "a measured one from the Crystallography Open Database"}, "values": {"trapping_energy_eV": 0.0}, "ground_state": {"method": "r²SCAN+rVV10", "program": "our DFT code", "energy_above_hull_meV_per_atom": 0, "magnetic_order": "none"}, "notes_on_the_results": {"notes": ["The supercell has 48 atoms, and its images lie 9.6 Å apart. In that cell, at one mean-value k-point, away from Γ, VASP relaxed six starting distortions with PBEsol, in which none bound the hole, and then the likeliest of them with r²SCAN+rVV10. In r²SCAN+rVV10, at that k-point, the undistorted cell's highest filled orbital is 62% on S and 38% on Ti, counting only what lies within spheres about the atoms.", "No self-trapped hole was found. From the likeliest starting structure it spread too far to count as localised in both functionals, even when the forces that it exerts on the atoms were artificially increased. So the trapping energy is given as 0. A large polaron, wider than the cell, isn't ruled out.", "A starting distortion around a single atom was calculated for Ti and S. A lower state may have been missed, since the starting structures covered two of the three sites of S.", "The remaining notes are on the crystal's structure and ground state.", "Learned potentials relaxed some other structures of this formula and put them higher, and DFT didn't calculate them, so one may still be lower.", "In r²SCAN+rVV10, a gap as narrow as this crystal's is often half the real one, or less."]}, "run_times": {"this_property": ["Our DFT code, r²SCAN single point, 2 runs (8 atoms): 4 s (72 k-points) and 7 s (288 k-points) on 4 vCPUs.", "Our DFT code, r²SCAN single point with band energies, 3 runs (8 atoms, 150 k-points): from 7 s (bands at 22 k-points) to 11 s (bands at 244 k-points) on 4 vCPUs, summing to 26 s.", "Our DFT code, r²SCAN DFPT permittivity and Born charges with their ground state (8 atoms, 70 k-points): 3.3 min on 4 vCPUs (Intel Xeon 6975P-C).", "Our DFT code, r²SCAN DFPT Γ-point phonons with their ground state (8 atoms, 70 k-points): 9.9 min on 4 vCPUs (Intel Xeon 6975P-C)."]}}